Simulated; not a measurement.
{"formula": "KRu2O8", "space_group": "C2/m", "property": "Mössbauer parameters", "of": {"nucleus": "99Ru"}, "method": {"name": "r²SCAN", "program": "dft", "known_error": "In our tests its isomer shifts missed 11 measured ones by 0.06 mm/s on average, of a range of 1.9."}, "notes": ["The parameters are for atoms at rest. Velocities are for the γ ray of 89.4 keV. The coupling is eQVzz, for the excited level's tabulated quadrupole moment Q of +231 mb (Stone, IAEA, INDC(NDS)-0833, 2021).", "The hyperfine field rests on the calculated magnetic order, leaves out its orbital and dipolar parts, which can be as large, and isn't given as a value. In our tests on two oxides, with parallel spins, it was 0.9 and 2.9 times the measured one.", "The isomer shift is against Ru metal, from the density at the nucleus by a straight line that is fitted to the measured shifts of 11 sites. Four of those are complex ions, which we calculated in salts of our own choice. We haven't compared this nucleus's calculated couplings with measured ones.", "The gradients are those of the magnetic state, whose order, uneven filling of the orbitals or slight distortion can give a site a gradient or an asymmetry that the structure's symmetry forbids.", "The remaining notes are on the crystal's structure and ground state.", "Without a U, r²SCAN can turn an insulating oxide or halide with moments into a metal.", "r²SCAN can give a metal moments that are too large, or that the real one lacks, and can choose the wrong order."], "values": {"sites": {"Ru": {"isomer_shift_mm_per_s": 0.92, "quadrupole_coupling_mm_per_s": -0.21, "Vzz_1e21_V_per_m2": -2.7, "asymmetry": 0.27, "Vzz_axis": "at 42° to its shortest bond (to O)", "contact_hyperfine_field_T": null}}}, "structure": {"cell": {"a": 10.837, "b": 5.48, "c": 6.82, "beta": 112.43}, "sites": [["K", "2a", 0, 0, 0], ["Ru", "4i", 0.2108, 0, 0.6973], ["O", "4i", 0.1602, 0, 0.4269], ["O", "4i", 0.3804, 0, 0.812], ["O", "8j", 0.1485, 0.2484, 0.7774]], "relaxed_in": "r²SCAN", "starting_structure": "a calculated one from the Alexandria database"}, "ground_state": {"method": "r²SCAN", "program": "dft", "energy_above_hull_meV_per_atom": 57, "magnetic_order": "ferromagnetic"}, "notes_on_the_results": {"notes": ["At Ru the calculation gives a contact hyperfine field of −9.6 T, counted as positive along the crystal's net spin moment.", "By Löwdin's projections, Ru's d orbitals hold 5.83 electrons, and dxy + dx²−y² − (dxz + dyz)/2 − dz² is −0.02, with z along the axis of Vzz. These counts move charge from anions to cations, so they compare only between sites with like neighbours, and to about 0.03 electron. A positive imbalance makes Vzz more positive, but uneven p orbitals, which aren't counted, often outweigh it.", "The remaining notes are on the crystal's structure and ground state.", "The ground state's Fermi level lies about 0.2 eV above a gap of about 2.5 eV, with 1 electron between them for every 11 atoms."]}, "run_times": {"this_property": ["r²SCAN single point with electric field gradients, 2 runs (11 atoms, spin-polarised): 39 s (480 k-points) and 92 s (1,056 k-points) on 16 vCPUs (Intel Xeon).", "r²SCAN single point (11 atoms, 480 k-points, spin-polarised): 57 s on 16 vCPUs (Intel Xeon).", "Together these used 50 vCPU-minutes."]}}